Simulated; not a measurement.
{"formula": "ZrNb4Mo", "space_group": "C2/m", "property": "orbital make-up of the electronic states", "method": {"name": "r²SCAN, with Löwdin's projections of the states", "program": "our DFT code", "known_error": "In our tests on 61 crystals, our DFT code and VASP agreed within 0.05 eV on a centre and 1 point on a share nine times in ten, but another choice of orbitals often changes a share by 10 to 60% of itself, and typically moves a centre by 0.1 eV, or by 0.3 for an early metal's d and 0.7 for a metal's p."}, "notes": ["Our DFT code projects the states on free atoms' orbitals, made orthogonal by Löwdin's method, and our own script averages over energy, so counts and shares are approximate.", "A shell's centre is the mean energy of the middle 80% of its filled states, over all its element's atoms, and its marks are the means around their 10% and 90% points. Its count includes its share of the bonds, so a formally empty shell has one too.", "Energies are from the Fermi level, and states are counted down to −17 eV. A shell may have gaps between its marks, so its centre is a mean and needn't be a level. Weight in a distant band can pull a mark far out, and the centre too.", "Densities of states are of both spins, and are converged to about 5%, except beside narrow peaks and in dips. Those at the Fermi level are averaged over about 0.1 eV, so beside a steep edge they take in its tail.", "The rest of the states lies in shells that aren't named, such as most elements' outer s, or in no orbital, as between the atoms. Most metals' empty p shells aren't projected on, so their neighbours' counts and shares take in part of that weight."], "structure": {"cell": {"a": 9.946, "b": 4.727, "c": 5.601, "beta": 123.61}, "sites": [["Zr", "2a", 0, 0, 0], ["Nb", "4i", 0.3182, 0, 0.6554], ["Nb", "4i", 0.3455, 0, 0.183], ["Mo", "2c", 0, 0, 0.5]], "relaxed_in": "r²SCAN", "starting_structure": "a calculated one from the Alexandria database"}, "values": {"filled_shells": {"Zr 4d": {"electrons_per_atom": 3.0, "centre_eV": -1.73, "lower_mark_eV": -3.3, "upper_mark_eV": -0.3}, "Nb 4d": {"electrons_per_atom": 4.2, "centre_eV": -1.7, "lower_mark_eV": -3.3, "upper_mark_eV": -0.3}, "Mo 4d": {"electrons_per_atom": 5.3, "centre_eV": -1.75, "lower_mark_eV": -3.3, "upper_mark_eV": -0.5}}, "states_at_the_fermi_level_per_eV_per_atom": 1.19, "mean_states_per_eV_per_atom_in_ranges_from_the_fermi_level": {"−1.5 to 0 eV": 1.4, "−0.3 to 0 eV": 1.26, "0 to 0.3 eV": 0.99, "0 to 1.5 eV": 0.66}, "shares_at_the_fermi_level_percent": {"Nb 4d": 64, "Zr 4d": 13, "Mo 4d": 10, "the rest": 14}, "states_at_the_fermi_level_per_eV_per_atom_of_its_element": {"Zr 4d": 0.9, "Nb 4d": 1.14, "Mo 4d": 0.7}}, "ground_state": {"method": "r²SCAN", "program": "our DFT code", "energy_above_hull_meV_per_atom": 58, "magnetic_order": "none"}, "notes_on_the_results": {"notes": ["Within 1.5 eV of the Fermi level the density of states, per eV and atom and averaged over about 0.1 eV, is highest (1.78) at the lower end of that range. Within 1.5 eV of the Fermi level it is lowest (0.44) at +1.10 eV."]}, "run_times": {"this_property": ["Our DFT code, r²SCAN single point with density of states (6 atoms, 10×10×10 k-mesh, 18×18×18 k-mesh for the density of states): 42 s on 16 vCPUs (AMD EPYC)."]}}